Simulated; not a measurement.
{"formula": "Li2Pd3Al", "space_group": "P-3m1", "property": "Bader charges", "method": {"name": "r²SCAN, with Bader's analysis of the density", "program": "our DFT code", "known_error": "In our tests on over 100 crystals, our DFT code's and VASP's mean charges of an element differed by 0.01 e in the median, and by about 0.3 e at most, in perchlorates, where our DFT code's match a calculation with all the electrons."}, "notes": ["Sites are numbered by element in the order of the structure's list, and are given only where an element's atoms differ by 0.05 e or more.", "A Bader charge is not an oxidation state: in a salt it's usually smaller, and in an alloy it also counts how the atoms share the space.", "Our own script averages the atoms' charges, and gives any maximum of the density on a bond between two like atoms of a non-metal or metalloid to those atoms.", "Electrons between the atoms, as in an electride, count as an atom's unless the density has a maximum there."], "values": {"mean_charges_e": {"Li": 0.85, "Pd": -1.17, "Al": 1.82}, "charges_of_unlike_sites_e": {"Pd1": -1.13, "Pd2": -1.19}, "mean_basin_volumes_Å3": {"Li": 2.9, "Pd": 22.2, "Al": 6.6}}, "structure": {"cell": {"a": 4.215, "c": 5.147}, "sites": [["Li", "2d", "1/3", "2/3", 0.1587], ["Pd", "1a", 0, 0, 0], ["Pd", "2d", "1/3", "2/3", 0.6601], ["Al", "1b", 0, 0, 0.5]], "relaxed_in": "r²SCAN", "starting_structure": "a calculated one from the Open Quantum Materials Database"}, "ground_state": {"method": "r²SCAN", "program": "our DFT code", "energy_above_hull_meV_per_atom": 0, "magnetic_order": "none"}, "run_times": {"this_property": ["Our DFT code, r²SCAN single point with Bader charges (6 atoms, 1,152 k-points): 7 s on 4 vCPUs (AMD EPYC)."]}}